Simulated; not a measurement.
{"formula": "Pb5TeO8", "space_group": "P2_1/c", "property": "Bader charges", "method": {"name": "r²SCAN, with Bader's analysis of the density", "program": "our DFT code", "known_error": "In our tests on over 100 crystals, our DFT code's and VASP's mean charges of an element differed by 0.01 e in the median, and by about 0.3 e at most, in perchlorates, where our DFT code's match a calculation with all the electrons."}, "notes": ["Sites are numbered by element in the order of the structure's list, and are given only where an element's atoms differ by 0.05 e or more.", "A Bader charge is not an oxidation state: in a salt it's usually smaller, and in an alloy it also counts how the atoms share the space.", "Our own script averages the atoms' charges, and gives any maximum of the density on a bond between two like atoms of a non-metal or metalloid to those atoms.", "The values leave out spin–orbit coupling.", "The remaining notes are on the crystal's structure and ground state.", "The gap in r²SCAN is typically 20 to 30% too narrow, by our tests.", "With spin–orbit coupling a gap in r²SCAN is usually too narrow, so it needn't be nearer the real one than the gap without."], "caution": "The crystal's structure or ground state is in some doubt; see the notes after the results.", "values": {"mean_charges_e": {"Pb": 1.33, "Te": 3.38, "O": -1.25}, "charges_of_unlike_sites_e": {"O1": -1.23, "O2": -1.27, "O3": -1.26, "O4": -1.22, "O5": -1.25, "O6": -1.26, "O7": -1.26, "O8": -1.27}, "mean_basin_volumes_Å3": {"Pb": 24.3, "Te": 8.6, "O": 14.2}}, "structure": {"cell": {"a": 7.499, "b": 12.119, "c": 13.005, "beta": 124.24}, "sites": [["Pb", "4e", 0.09, 0.129, 0.2576], ["Pb", "4e", 0.2139, 0.1568, 0.5789], ["Pb", "4e", 0.2328, 0.6179, 0.6251], ["Pb", "4e", 0.2826, 0.1062, 0.9014], ["Pb", "4e", 0.3251, 0.6201, 0.9568], ["Te", "4e", 0.424, 0.6125, 0.2805], ["O", "4e", 0.0831, 0.5488, 0.7172], ["O", "4e", 0.1258, 0.6206, 0.1517], ["O", "4e", 0.2758, 0.0872, 0.0786], ["O", "4e", 0.3274, 0.0753, 0.4712], ["O", "4e", 0.3443, 0.5754, 0.3978], ["O", "4e", 0.4257, 0.0462, 0.75], ["O", "4e", 0.4403, 0.733, 0.8257], ["O", "4e", 0.4806, 0.1491, 0.3229]], "relaxed_in": "r²SCAN", "starting_structure": "a calculated one from the Materials Project"}, "ground_state": {"method": "r²SCAN", "program": "our DFT code", "energy_above_hull_meV_per_atom": 0, "magnetic_order": "none"}, "notes_on_the_results": {"notes": ["The remaining notes are on the crystal's structure and ground state.", "The ground state's band edges weren't searched for again with spin–orbit coupling, so its gap with that may be too wide."]}, "run_times": {"this_property": ["Our DFT code, r²SCAN single point with Bader charges (56 atoms, 54 k-points): 71 s on 16 vCPUs (AMD EPYC)."]}}